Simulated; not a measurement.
{"formula": "SrAuIn4", "space_group": "Cmcm", "property": "electric field gradients and quadrupole couplings", "method": {"name": "r²SCAN", "program": "dft", "known_error": "These runs use's own PAW data, which differ from the ground state's."}, "notes": ["The gradients are for atoms at rest. Vzz is the tensor's principal value of largest size. A coupling is the size of eQVzz/h, for the isotope's tabulated quadrupole moment Q (Stone, IAEA, INDC(NDS)-0833, 2021). A site's number counts its element's sites in the structure's order.", "Spin–orbit coupling is left out, which can move the gradients at and beside Au and In. In our tests it moved some heavy elements' by next to nothing, and Bi's in Bi₂Se₃ by over half."], "caution": "Some of these results are doubtful; see the notes after them.", "structure": {"cell": {"a": 4.64, "b": 17.241, "c": 7.688}, "sites": [["Sr", "4c", 0, 0.3746, 0.25], ["Au", "4c", 0, 0.7261, 0.25], ["In", "4a", 0, 0, 0], ["In", "4c", 0, 0.5643, 0.25], ["In", "8f", 0, 0.18, 0.0512]], "relaxed_in": "r²SCAN", "starting_structure": "a calculated one from the Alexandria database"}, "values": {"sites": {"Sr": {"Vzz_1e21_V_per_m2": 3.7, "asymmetry": 0.14, "isotope": "87Sr", "quadrupole_coupling_size_MHz": 27.3, "highest_NQR_line_MHz": 4.54}, "Au": {"Vzz_1e21_V_per_m2": 2.68, "asymmetry": 0.49, "Vzz_axis": "along c", "isotope": "197Au", "quadrupole_coupling_size_MHz": 35.4, "highest_NQR_line_MHz": 18.4}, "In1": {"Vzz_1e21_V_per_m2": -7.47, "asymmetry": 0.94, "isotope": "115In", "quadrupole_coupling_size_MHz": 139, "highest_NQR_line_MHz": 21.5}, "In2": {"Vzz_1e21_V_per_m2": -9.71, "asymmetry": 0.11, "isotope": "115In", "quadrupole_coupling_size_MHz": 181, "highest_NQR_line_MHz": 30.2}, "In3": {"Vzz_1e21_V_per_m2": -6.66, "asymmetry": 0.47, "isotope": "115In", "quadrupole_coupling_size_MHz": 124, "highest_NQR_line_MHz": 20.3}}}, "ground_state": {"method": "r²SCAN", "program": "dft", "energy_above_hull_meV_per_atom": 12, "magnetic_order": "none"}, "notes_on_the_results": {"notes": ["By Löwdin's projections in the DFT code, Au's d orbitals hold 9.60 electrons, and dxy + dx²−y² − (dxz + dyz)/2 − dz² is −0.01, with z along the axis of Vzz. These counts move charge from anions to cations, so they compare only between sites with like neighbours, and to about 0.03 electron. A positive imbalance makes Vzz more positive, but uneven p orbitals, which aren't counted, often outweigh it.", "The gradient at Au is less sure than the known error says. Those of linear gold(I) were 11 to 38% too small, and those of square-planar gold(III) up to 1.9 mm/s off, most of all where the measured one is near zero.", "At Sr, In1, In2 and In3, a coarser mesh of k-points may change the gradient by up to a quarter, or by 0.04 × 10²¹ V/m² where it is small.", "Where the asymmetry is near 1, Vzz's sign and axis say little."]}, "run_times": {"this_property": ["r²SCAN single point with electric field gradients (12 atoms, 648 k-points): 35 s on 4 vCPUs (Intel Xeon).", "r²SCAN single point with electric field gradients on a coarser k-mesh as a check (12 atoms, 360 k-points): 76 s on 4 vCPUs (Intel Xeon).", "r²SCAN single point (12 atoms, 360 k-points): 21 s on 16 vCPUs (AMD EPYC).", "Together these used 13 vCPU-minutes."]}}